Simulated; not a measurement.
{"formula": "Sc4Ni5Zn", "space_group": "P4/mmm", "property": "orbital make-up of the electronic states", "method": {"name": "r²SCAN, with Löwdin's projections of the states", "program": "our DFT code", "known_error": "In our tests on 61 crystals, our DFT code and VASP agreed within 0.05 eV on a centre and 1 point on a share nine times in ten, but another choice of orbitals often changes a share by 10 to 60% of itself, and typically moves a centre by 0.1 eV, or by 0.3 for an early metal's d and 0.7 for a metal's p."}, "notes": ["Our DFT code projects the states on free atoms' orbitals, made orthogonal by Löwdin's method, and our own script averages over energy, so counts and shares are approximate.", "A shell's centre is the mean energy of the middle 80% of its filled states, over all its element's atoms, and its marks are the means around their 10% and 90% points. Its count includes its share of the bonds, so a formally empty shell has one too.", "In our tests against measurement (in arXiv:1505.05245 and arXiv:2007.11150), r²SCAN put the d states of Zn and Cd 1.6 to 3.2 eV too high.", "Energies are from the Fermi level, and states are counted down to −12 eV, or −17 for Sc 3d and Zn 3d. A shell may have gaps between its marks, so its centre is a mean and needn't be a level. Weight in a distant band can pull a mark far out, and the centre too.", "Densities of states are of both spins, and are converged to about 5%, except beside narrow peaks and in dips. Those at the Fermi level are averaged over about 0.1 eV, so beside a steep edge they take in its tail.", "The rest of the states lies in shells that aren't named, such as most elements' outer s, or in no orbital, as between the atoms. Most metals' empty p shells aren't projected on, so their neighbours' counts and shares take in part of that weight.", "The d shell of Sc is wide enough to take in part of the neighbours' states, so its weight in the filled states and at the Fermi level can be too high."], "structure": {"cell": {"a": 3.118, "c": 15.194}, "sites": [["Sc", "2g", 0, 0, 0.1051], ["Sc", "2g", 0, 0, 0.3142], ["Ni", "1c", 0.5, 0.5, 0], ["Ni", "2h", 0.5, 0.5, 0.2115], ["Ni", "2h", 0.5, 0.5, 0.417], ["Zn", "1b", 0, 0, 0.5]], "relaxed_in": "r²SCAN", "starting_structure": "a calculated one from the Alexandria database"}, "values": {"filled_shells": {"Sc 3d": {"electrons_per_atom": 2.0, "centre_eV": -2.19, "lower_mark_eV": -3.8, "upper_mark_eV": -0.5}, "Ni 3d": {"electrons_per_atom": 8.9, "centre_eV": -2.01, "lower_mark_eV": -2.9, "upper_mark_eV": -1.1}, "Zn 3d": {"electrons_per_atom": 10.0, "centre_eV": -7.44, "lower_mark_eV": -7.6, "upper_mark_eV": -7.1}}, "states_at_the_fermi_level_per_eV_per_atom": 0.56, "mean_states_per_eV_per_atom_in_ranges_from_the_fermi_level": {"−1.5 to 0 eV": 0.86, "−0.3 to 0 eV": 0.64, "0 to 0.3 eV": 0.52, "0 to 1.5 eV": 0.81}, "shares_at_the_fermi_level_percent": {"Ni 3d": 38, "Sc 3d": 35, "the rest": 27}, "states_at_the_fermi_level_per_eV_per_atom_of_its_element": {"Sc 3d": 0.49, "Ni 3d": 0.43, "Zn 3d": 0.005}}, "ground_state": {"method": "r²SCAN", "program": "our DFT code", "energy_above_hull_meV_per_atom": 65, "magnetic_order": "none"}, "notes_on_the_results": {"notes": ["Within 1.5 eV of the Fermi level the density of states, per eV and atom and averaged over about 0.1 eV, is highest (1.98) at −1.35 eV. Within 1.5 eV of the Fermi level it is lowest (0.44) at −0.75 eV."]}, "run_times": {"this_property": ["Our DFT code, r²SCAN single point with density of states (10 atoms, 363 k-points, 2,205-point k-mesh for the density of states): 18 s on 16 vCPUs (AMD EPYC)."]}}